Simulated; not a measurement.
{"formula": "Pr3ReO8", "space_group": "P2_1/c", "property": "elastic stiffness", "method": {"name": "r²SCAN, from the stresses under strains of about 1% with the atoms relaxed, at 0 K", "program": "our DFT code", "known_error": "In our tests of r²SCAN on semiconductors and insulators without moments, the bulk modulus was typically 6% from the measured one (167 crystals), and the shear modulus 4%, mostly too high (57)."}, "notes": ["The constants are the independent ones, in Voigt's notation, with x along a and y in the plane of a and b.", "The first three moduli are a polycrystal's, as Hill's means of Reuss's and Voigt's bounds, and they give the sound speeds and the Debye temperature. The hydrostatic bulk modulus is a single crystal's, in the limit of zero pressure. The minimum conductivity is Cahill's estimate of what vibrations alone would carry in the same solid fully disordered, at high temperature, and isn't the crystal's.", "An elastically stable crystal can still have unstable vibrations.", "With 4f held in the core, any softening from those electrons' order or their response to a strain is left out. In our tests on 19 such crystals of trivalent lanthanides, eight of them elements, the bulk modulus was typically 4% from the measured one.", "The values leave out spin–orbit coupling.", "The remaining notes are on the crystal's structure and ground state.", "Pr is calculated as trivalent, with its 4f electrons held in the core, so their moment and levels are left out. Its PAW file is pslibrary's, regenerated with an added f projector that was set by agreement with VASP.", "Pr's filled 4f level can really lie above the anions' bands, and narrow the gap greatly.", "The gap in r²SCAN is usually too narrow, unless a real 4f level lies inside it.", "The ground state's values with spin–orbit coupling are our DFT code's without it, plus the changes that VASP finds in r²SCAN, since our DFT code can't add it with our PAW files that hold 4f electrons in the core."], "caution": "The crystal's structure or ground state is in some doubt; see the notes after the results.", "structure": {"cell": {"a": 7.51, "b": 6.207, "c": 15.036, "beta": 110.52}, "sites": [["Pr", "4e", 0.0987, 0.2394, 0.2003], ["Pr", "4e", 0.1614, 0.2041, 0.4467], ["Pr", "4e", 0.3968, 0.6886, 0.334], ["Re", "4e", 0.3205, 0.7449, 0.091], ["O", "4e", 0.0976, 0.701, 0.9849], ["O", "4e", 0.1456, 0.0279, 0.8391], ["O", "4e", 0.1719, 0.658, 0.1676], ["O", "4e", 0.1834, 0.5279, 0.8269], ["O", "4e", 0.2536, 0.0376, 0.0954], ["O", "4e", 0.373, 0.0456, 0.5907], ["O", "4e", 0.4714, 0.7014, 0.5226], ["O", "4e", 0.476, 0.2056, 0.7926]], "relaxed_in": "r²SCAN", "starting_structure": "a measured one from the Crystallography Open Database"}, "values": {"bulk_modulus_GPa": 140, "shear_modulus_GPa": 57.4, "young_modulus_GPa": 152, "poisson_ratio": 0.32, "elastically_stable": true, "elastic_constants_GPa": {"C11": 200, "C12": 108, "C13": 86.3, "C22": 257, "C23": 108, "C33": 221, "C44": 67.9, "C55": 44.9, "C66": 62.4, "C15": 21.9, "C25": 3.7, "C35": -0.6, "C46": 19.4}, "density_g_per_cm3": 7.46, "hydrostatic_bulk_modulus_GPa": 137, "bulk_modulus_bounds_GPa": [137, 142], "shear_modulus_bounds_GPa": [54.8, 60.0], "universal_anisotropy_index": 0.52, "bulk_over_shear_modulus": 2.43, "young_moduli_along_x_y_z_GPa": [135, 177, 163], "linear_compressibilities_along_x_y_z_per_TPa": [3.32, 1.47, 2.51], "longitudinal_sound_speed_km_per_s": 5.39, "transverse_sound_speed_km_per_s": 2.77, "mean_sound_speed_km_per_s": 3.11, "debye_temperature_K": 387, "minimum_lattice_thermal_conductivity_W_per_m_K": 1.1}, "ground_state": {"method": "r²SCAN", "program": "our DFT code", "energy_above_hull_meV_per_atom": 0, "magnetic_order_without_4f_moments": "none"}, "notes_on_the_results": {"notes": ["The remaining notes are on the crystal's structure and ground state.", "Learned potentials relaxed some other structures of this formula and put them higher, and DFT didn't calculate them, so one may still be lower."]}, "run_times": {"this_property": ["Our DFT code, r²SCAN relaxation in a fixed cell for the elastic constants, 9 runs (48 atoms, 32 k-points): from 29 s (4 steps) to 2.2 min (7 steps) on 16 vCPUs, summing to 11 min."]}}